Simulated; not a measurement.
{"formula": "Ni2Mn3Nb(PO4)6", "space_group": "P1", "property": "relaxed structure and formation energy", "method": {"name": "r²SCAN+U (U = 2.4 eV on Ni and 1.7 eV on Mn)", "program": "dft", "known_error": "On oxides and halides with a U in our tests, it missed measured formation enthalpies by 0.03 eV per atom and volumes by 1% on average. Its competing phases and elements may have used any of our builds. Put on one zero, their energies agreed within 0.13 meV per atom in nine of ten, but about one magnetic run in fifty ended in another state."}, "notes": ["A learned potential took the relaxation's first steps, and DFT finished it. No distortion of lower symmetry was looked for, except any that an order of spins or orbitals brings, so the crystal may be unstable against one.", "The hull is built from a list of measured and predicted phases of these elements, in the same method. Most of those were relaxed by a learned potential and then loosely by DFT, which in a few left the potential's cell as it was.", "The energies of the metals with a U, and of O₂, F₂ and Cl₂, each have a shift that is fitted to measured formation enthalpies.", "A label such as Ni1 counts that element's sites, in the structure's order.", "In our tests on oxides, the gap in r²SCAN with a U missed measured ones by 0.5 eV on average, and was about as often too wide as too narrow.", "r²SCAN+U can choose the wrong magnetic order, or give one to a crystal that really has none.", "With a U, an order of the d orbitals can distort a crystal far more than it really does."], "caution": "Some of these results are doubtful; see the notes after them.", "structure": {"cell": {"a": 8.346, "b": 8.441, "c": 8.536, "alpha": 60.49, "beta": 89.76, "gamma": 61.14}, "sites": [["Ni", "1a", 0, 0, 0], ["Ni", "1a", 0.4912, 0.022, 0.4825], ["Mn", "1a", 0.3554, 0.734, 0.629], ["Mn", "1a", 0.6333, 0.3086, 0.3411], ["Mn", "1a", 0.8414, 0.7401, 0.1203], ["Nb", "1a", 0.1354, 0.3088, 0.8394], ["P", "1a", 0.029, 0.2387, 0.2344], ["P", "1a", 0.2518, 0.5273, 0.4343], ["P", "1a", 0.4405, 0.816, 0.9334], ["P", "1a", 0.5517, 0.2207, 0.0354], ["P", "1a", 0.7377, 0.5327, 0.5174], ["P", "1a", 0.9483, 0.8222, 0.7325], ["O", "1a", 0.0134, 0.5812, 0.8103], ["O", "1a", 0.0499, 0.1935, 0.0725], ["O", "1a", 0.0994, 0.6997, 0.2425], ["O", "1a", 0.105, 0.8477, 0.6608], ["O", "1a", 0.1793, 0.4128, 0.5968], ["O", "1a", 0.2264, 0.0832, 0.3806], ["O", "1a", 0.2337, 0.0015, 0.9107], ["O", "1a", 0.3186, 0.636, 0.4871], ["O", "1a", 0.3821, 0.2065, 0.9809], ["O", "1a", 0.4132, 0.3321, 0.4332], ["O", "1a", 0.4254, 0.855, 0.7334], ["O", "1a", 0.4702, 0.6055, 0.0872], ["O", "1a", 0.5246, 0.4292, 0.8815], ["O", "1a", 0.5513, 0.1868, 0.2305], ["O", "1a", 0.5751, 0.7166, 0.531], ["O", "1a", 0.5848, 0.8634, 0.9629], ["O", "1a", 0.6815, 0.4025, 0.4867], ["O", "1a", 0.7467, 0.0309, 0.0588], ["O", "1a", 0.7532, 0.9655, 0.5867], ["O", "1a", 0.8161, 0.6388, 0.3697], ["O", "1a", 0.8749, 0.1999, 0.3014], ["O", "1a", 0.8941, 0.3624, 0.7175], ["O", "1a", 0.9372, 0.8538, 0.8964], ["O", "1a", 0.9683, 0.4725, 0.1485]], "relaxed_in": "r²SCAN+U (U = 2.4 eV on Ni and 1.7 eV on Mn)", "before_relaxation": {"source": "a calculated one from the Materials Project", "space_group": "R3", "cell": {"a": 8.704, "c": 20.799}, "sites": [["Ni", "3a", 0, 0, 0], ["Ni", "3a", 0, 0, 0.4964], ["Mn", "3a", 0, 0, 0.1406], ["Mn", "3a", 0, 0, 0.353], ["Mn", "3a", 0, 0, 0.6387], ["Nb", "3a", 0, 0, 0.8528], ["P", "9b", 0.0006, 0.3007, 0.7432], ["P", "9b", 0.0065, 0.7102, 0.2461], ["O", "9b", 0.0058, 0.802, 0.3078], ["O", "9b", 0.0112, 0.8302, 0.9192], ["O", "9b", 0.0143, 0.197, 0.8036], ["O", "9b", 0.0183, 0.1852, 0.4235], ["O", "9b", 0.133, 0.4632, 0.3499], ["O", "9b", 0.1355, 0.6693, 0.8509], ["O", "9b", 0.168, 0.4883, 0.738], ["O", "9b", 0.168, 0.6811, 0.2371]]}}, "values": {"formation_energy_eV_per_atom": -2.3, "energy_above_hull_meV_per_atom": 56, "band_gap_eV": 1.08, "gap_is_direct": true, "least_direct_gap_eV": 1.08, "density_g_per_cm3": 3.6, "volume_Å3_per_atom": 12.12, "magnetic_order": "ferrimagnetic", "kind_of_order_is_decided_in_this_method": false, "net_moment_μB_per_formula_unit": 4.0, "dimensions_of_bonding": 3, "is_polar": true, "nearest_neighbours_Å": {"P–O": 1.49, "Mn–O": 1.85, "Nb–O": 1.89, "Ni–O": 2.05}, "neighbours": {"Ni1": "6 O at 2.05 to 2.47 Å", "Ni2": "6 O at 2.09 to 2.17 Å [NiO₆ octahedron, angles 73 to 108°]", "Mn1, Mn2 and Mn3": "6 O at 1.85 to 2.27 Å [MnO₆ octahedron, uneven bonds, angles 76 to 103°]", "Nb": "6 O at 1.89 to 2.04 Å [NbO₆ octahedron, angles 79 to 97°]", "P1, P2, P3, P4, P5 and P6": "4 O at 1.49 to 1.60 Å", "O1, O5 and O9": "1 P at 1.57 to 1.58 Å and 1 Nb at 1.89 to 1.93 Å (P–O–Nb 157 to 160°)", "O2 and O7": "1 P at 1.59 to 1.60 Å, 1 Nb at 2.04 Å and 1 Ni at 2.09 to 2.21 Å", "O3, O6, O19 and O23": "1 P at 1.52 to 1.54 Å, 1 Ni at 2.05 to 2.10 Å and 1 Mn at 2.03 to 2.27 Å", "O4, O8, O12, O13, O16, O17, O20 and O21": "1 P at 1.49 to 1.52 Å and 1 Mn at 1.87 to 2.08 Å (P–O–Mn 145 to 156°)", "O10, O11, O14, O15 and O18": "1 P at 1.55 to 1.56 Å, 1 Mn at 1.91 to 2.02 Å and 1 Ni at 2.09 to 2.17 Å", "O22": "1 P at 1.57 Å, 1 Nb at 2.00 Å (P–O–Nb 136°) and 1 Ni at 2.47 Å", "O24": "1 P at 1.52 Å and 1 Mn at 1.85 Å (P–O–Mn 156°)"}, "shortest_distances_of_other_pairs_Å": {"Ni–Mn": 2.86, "Ni–Nb": 3.04}, "lowest_mixture_of_other_formulas": [{"formula": "MnPO4", "space_group": "P2_1/c", "share_of_atoms": 0.5, "formation_energy_eV_per_atom": -2.34, "structure_is_by_analogy": true}, {"formula": "Ni2P2O7", "space_group": "P2_1/c", "share_of_atoms": 0.306, "formation_energy_eV_per_atom": -2.1, "structure_is_from": "the Materials Project"}, {"formula": "NbO(PO4)", "space_group": "P2_1/c", "share_of_atoms": 0.194, "formation_energy_eV_per_atom": -2.8, "structure_is_from": "the Materials Project"}], "energy_above_that_mixture_meV_per_atom": 56}, "notes_on_the_results": {"notes": ["The crystal's relaxation began in space group R3 with 36 atoms in the primitive cell, and didn't keep that symmetry.", "Through its 6 O, Ni1 shares faces with 1 Mn and 1 Nb, and corners with 6 P. Through its 6 O, Ni2 shares faces with 2 Mn, and corners with 6 P. Through its 6 O, each Mn shares a face with 1 Ni, and corners with 6 P. Through its 6 O, Nb shares a face with 1 Ni, and corners with 6 P. Through its 4 O, each P shares corners with 2 Ni, 3 Mn and 1 Nb.", "The formation energy is relative to Ni's fitted energy, Mn's fitted energy, bcc Nb, black P (measured enthalpies usually start from red P or else from white P, which lies higher) and O₂'s fitted energy.", "No other structure of this formula was found to lie lower.", "The magnetic order is undecided, since the lowest states are too close to rank with confidence.", "Occupations of the d shells' natural orbitals, out of 1 for each spin, with U = 1.7 eV on Mn and 2.4 eV on Ni: Ni1, majority 1.00 × 5 and minority 1.00 × 2, 0.99, 0.12, 0.10; Ni2, majority 1.00 × 4, 0.99 and minority 1.00 × 2, 0.99, 0.11, 0.10; Mn3, majority 1.00, 0.99 × 2, 0.98, 0.39 and minority 0.22, 0.15, 0.08, 0.07, 0.06; Mn2, majority 1.00, 0.99 × 3, 0.39 and minority 0.22, 0.14, 0.09, 0.07, 0.06. Other sites are left out.", "The electrons with a U may settle in several states, and this is the lowest that a search found in this cell. The orbitals with a U have less symmetry than the starting structure, and the atoms were free to follow.", "The band gap is direct, at the zone-boundary point k = (0.5, 0, −0.5). Both edges of the gap belong to the majority spin. Here k is in the reciprocal axes of the conventional cell."]}, "run_times": {"relaxation_and_ground_state": ["The learned potential PET-OMat, first guess at the structure, which DFT may not use (36 atoms): 15 s on 4 vCPUs (AMD EPYC).", "r²SCAN+U single point (36 atoms, 3×3×3 k-mesh, spin-polarised): 41 s on 16 vCPUs (AMD EPYC).", "r²SCAN+U search for the lowest filling of the orbitals, 3 runs (36 atoms, spin-polarised, light settings): from 74 s (8 k-points) to 26 min (9 k-points) on 4 vCPUs (AMD EPYC), summing to 31 min.", "r²SCAN+U single point, 59 runs (spin-polarised): from 22 s (36 atoms, 3×3×3 k-mesh, light settings) to 3.4 min (72 atoms, 72 k-points) on 16 vCPUs (AMD EPYC), summing to 46 min.", "r²SCAN+U relaxation, 2 runs (36 atoms, spin-polarised): 1.8 min (3×3×3 k-mesh, 12 steps) and 3.2 min (50 k-points, 13 steps) on 16 vCPUs (AMD EPYC).", "r²SCAN+U single point with band energies, 2 runs (36 atoms, 144 k-points, spin-polarised): 2.2 min (bands at 38 k-points) and 2.9 min (bands at 120 k-points) on 16 vCPUs (AMD EPYC).", "Together these used 17 vCPU-hours."]}}